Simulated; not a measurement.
{"formula": "CaMg2Rh3O8", "space_group": "R3m", "property": "magnetic ground state among collinear orders", "method": {"name": "r²SCAN", "program": "dft", "known_error": "On oxides and halides that come out as metals without a U in our tests, it told rightly whether a magnet has a net moment or is an antiferromagnet in 25 of 44, and gave moments to 32 of 38 that have no magnetic order. Its competing phases and elements may have used any of our builds. Put on one zero, their energies agreed within 0.13 meV per atom in nine of ten, but about one magnetic run in fifty ended in another state."}, "notes": ["The moments are spins alone, and a site's is that within a sphere whose radius is about 0.4 of its atom's shortest bond.", "A label such as O3 counts that element's sites, in the structure's order.", "Without a U, r²SCAN can turn an insulating oxide or halide with moments into a metal.", "r²SCAN can give a metal moments that are too large, or that the real one lacks, and can choose the wrong order."], "caution": "Some of these results are doubtful; see the notes after them.", "values": {"magnetic_order": "antiferromagnetic", "kind_of_order_is_decided_in_this_method": true, "net_moment_μB_per_formula_unit": 0.0, "site_moments_μB": {"Rh": [0.17, -0.17], "O3": [0.03, -0.03], "O4": [0.04, -0.04]}, "list_of_orders": [{"order": "the ground state's order (spins opposed in none of the Rh–Rh pairs at 3.08 Å and all at 5.21 Å)", "energy_meV_per_magnetic_atom": -2.1}, {"order": "parallel spins", "energy_meV_per_magnetic_atom": 0}, {"order": "spins opposed in 2/3 of the Rh–Rh pairs at 3.08 Å and 1/3 at 5.21 Å (0.2 μB on only 2/3 of the Rh)", "energy_meV_per_magnetic_atom": 5.7}, {"order": "spins opposed in 2/3 of the Rh–Rh pairs at 3.08 Å and 2/3 at 5.21 Å (0.2 μB on only 2/3 of the Rh)", "energy_meV_per_magnetic_atom": 6.2}]}, "structure": {"cell": {"a": 6.207, "c": 14.661}, "sites": [["Ca", "3a", 0, 0, 0], ["Mg", "3a", 0, 0, 0.2382], ["Mg", "3a", 0, 0, 0.6151], ["Rh", "9b", 0.1678, 0.8322, 0.4511], ["O", "3a", 0, 0, 0.3785], ["O", "3a", 0, 0, 0.8509], ["O", "9b", 0.1428, 0.8572, 0.7097], ["O", "9b", 0.1785, 0.8215, 0.1941]], "relaxed_in": "r²SCAN", "starting_structure": "a calculated one from the Alexandria database"}, "ground_state": {"method": "r²SCAN", "program": "dft", "energy_above_hull_meV_per_atom": 61}, "notes_on_the_results": {"notes": ["By their coarse meshes of k-points, the list's energies can be several meV off.", "Spins are parallel out to 3.12 Å, and opposed in all of the Rh–Rh pairs at 5.21 Å and in none at 5.38 Å. The spins form alternating (001) layers, 4.9 Å apart.", "This is the lowest state found from eight collinear starts. The list's distances and energies, per Rh, are from rougher runs with fewer k-points, on the structure relaxed from parallel spins. With the full k-points, and relaxed only where that promised a gain, this state lies 2.3 meV per Rh below parallel spins. Relaxing this order promised next to no gain, so its structure is the one to which the parallel start relaxed. The list leaves out the state without moments, which lies at +12.6."]}}